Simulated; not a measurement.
{"material": "amorphous Ti₅₂Cu₃₀Ir₁₃Co₅", "nominal_atomic_percent": {"Co": 5.0, "Cu": 30.0, "Ir": 13.0, "Ti": 52.0}, "how_its_cells_were_made": "The learned potential PET-OMat-S 1.0 cooled 6 melts of about 100 atoms (starting temperature 1700 to 1900 K) at 13 to 15 K/ps, with its pressure corrected to DFT's, to 45% of their starting temperature, and then to 300 K in a few ps. VASP, in r²SCAN at one k-point, with collinear spin from a ferromagnetic start, then relaxed each glass's atoms and volume at 0 K. So fast a quench leaves more disorder than a real glass has, and the composition may really crystallise or unmix.", "cell": "Number 4 of 6. One cell's values scatter about the glass's.", "atoms_in_the_cell": {"Co": 5, "Cu": 30, "Ir": 13, "Ti": 52}, "structure": {"method": "A learned potential's quench, relaxed in r²SCAN by VASP.", "cubic_cell_side_angstrom": 11.388, "positions_angstrom": {"Co": [[10.67, 10.5, 9.98], [2.22, 0.21, 1.28], [9.77, 3.33, 11.37], [5.45, 4.91, 9.03], [4.6, 8.63, 7.48]], "Cu": [[11.2, 1.35, 0.76], [7.6, 6.11, 6.08], [5.42, 2.43, 0.29], [6.9, 0.91, 10.39], [1.19, 8.82, 10.1], [8.56, 1.6, 0.97], [3.12, 10.44, 8.45], [6.89, 6.03, 11.05], [3.06, 0.68, 4.33], [0.16, 0.1, 2.99], [8.06, 10.42, 9.15], [7.71, 1.49, 8.18], [10.15, 6.49, 2.01], [2.49, 8.91, 0.77], [7.15, 9.32, 4.39], [4.25, 0.38, 10.42], [6.42, 0.49, 1.24], [7.92, 8.14, 10.03], [3.13, 6.94, 10.8], [4.21, 1.48, 2.28], [8.36, 4.83, 1.53], [6.27, 9.84, 10.86], [5.65, 1.44, 6.78], [0.05, 1.23, 8.31], [3.86, 9.25, 10.26], [6.31, 4.62, 4.53], [4.01, 3.66, 7.03], [6.81, 9.58, 1.97], [5.25, 7.87, 0.64], [5.61, 0.0, 3.61]], "Ir": [[9.74, 11.31, 4.87], [3.84, 5.28, 4.72], [2.5, 2.22, 9.06], [11.3, 3.84, 4.72], [8.04, 6.84, 3.62], [0.84, 7.98, 2.6], [10.17, 8.34, 0.2], [0.25, 5.76, 8.79], [2.32, 10.09, 6.0], [4.76, 8.75, 3.17], [7.51, 2.14, 4.75], [0.19, 7.93, 6.8], [2.18, 4.66, 0.78]], "Ti": [[3.35, 6.91, 2.2], [7.4, 11.19, 6.14], [6.79, 2.87, 2.44], [4.02, 4.05, 2.54], [0.74, 3.35, 7.37], [0.71, 10.2, 7.89], [1.61, 2.22, 2.63], [9.12, 8.37, 5.76], [11.09, 4.19, 1.69], [10.2, 8.12, 8.9], [10.91, 6.73, 4.47], [7.98, 7.61, 1.16], [2.52, 9.82, 3.25], [0.63, 0.96, 5.46], [6.04, 5.98, 2.37], [4.79, 10.07, 5.63], [2.85, 4.86, 9.17], [1.56, 0.13, 10.35], [0.42, 3.58, 10.29], [5.65, 7.3, 4.92], [7.0, 8.56, 7.38], [5.42, 7.46, 9.46], [10.0, 2.12, 3.16], [1.51, 5.35, 3.38], [2.65, 7.67, 5.12], [9.69, 10.79, 7.37], [9.59, 1.29, 9.95], [0.3, 10.09, 1.03], [9.46, 3.67, 8.62], [6.98, 3.7, 6.98], [4.71, 6.14, 7.11], [5.12, 2.57, 9.08], [1.77, 5.61, 6.47], [9.65, 5.7, 10.6], [2.34, 3.19, 5.1], [8.08, 0.1, 3.08], [4.92, 2.47, 4.67], [0.14, 9.5, 4.79], [4.41, 10.49, 1.23], [2.96, 2.43, 0.1], [4.72, 4.95, 0.05], [9.61, 2.31, 6.22], [3.12, 1.07, 6.91], [8.88, 4.51, 4.27], [2.48, 7.69, 8.16], [8.72, 10.45, 0.26], [0.71, 6.6, 0.16], [10.08, 5.46, 6.83], [7.54, 3.61, 10.48], [9.58, 9.02, 2.92], [7.69, 5.91, 8.56], [5.67, 10.81, 8.47]]}}, "density": {"method": "The volume that VASP's r²SCAN gave after the learned potential's quench.", "known_error": "Against 31 measured amorphous metals it was 3% high on average, and its root-mean-square error in a change was 9%.", "g_per_cm3": 8.08}}